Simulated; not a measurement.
{"material": "amorphous SiO₂/largely crystalline HfO₂ with an oxide layer of 50% Ba and 50% Y", "family": "dipole layers between amorphous silica and largely crystalline hafnia", "design": {"dopant": "Y", "codopant": "Ba", "share": 50}, "added_cations_1e14_per_cm2": {"Ba": 3.63, "Y": 3.63}, "method": "Learned potentials made this structure. NEP89 quenched the two films, and PET-MAD relaxed them, and then, with every mass set to 25 u, melted the middle of the stack at 5000 K, held it at 3200 K for 4.5 ps, cooled it to 1400 K in 9 ps and then to 100 K, and relaxed it. r²SCAN at 500 eV (PAW, Γ point, dipole correction) then relaxed it for up to 12 steps, towards 0.12 eV/Å. Atoms tagged 0 stayed where the potentials put them, and those tagged 2 moved as one body. The undoped stacks' and crystalline oxides' values were calculated beforehand in the DFT code, with the same PAW files. A threshold shift is the vacuum step of a blank, which is the same stack with a layer of HfO₂, less this stack's.", "check_against_measurements": "This method missed its check: for six elements, differences between mean shifts were 0.32 V off, where 0.25 was allowed and predicting no change gives 0.44. That supports a large change's direction, and not its size. The other quantities are unchecked. No measured shift was compared for Ba. Measured with Y alone, in other stacks: −0.14 V for 0.1 nm of its oxide, and −0.22 V for 0.7 nm (Zheng et al., IEEE Transactions on Electron Devices, 2022).", "limits": "There is no silicon channel, gate metal or fixed charge, and the layer was put at the interface by hand. The potentials have no explicit long-range electrostatics. PET-MAD's energies favour large dipoles more than r²SCAN's do, so it probably exaggerates differences between layers. The slab's free faces can set its gap. The melt's height is fixed by an assumed volume for each oxide, which the added thickness mostly repeats.", "note": "This is one small glass. Its step scatters from glass to glass by 0.6 to 1.2 V, depending on the layer, so only the mean of many is a prediction. A state's shares are as the DFT code divides it among the atoms, and another division would give other shares.", "zero_of_the_shifts": "The blank only adds HfO₂ to HfO₂, which should shift nothing, yet its vacuum step lies 0.26 ± 0.05 V from that of the stack with no layer, for an unknown cause. So the zero of these shifts is unsure by about that much, and those from the blank were mostly more negative than the measured ones.", "threshold_shift_of_all_cells_V": {"mean": -1.091, "standard_error": 0.063, "cells": 128, "mean_from_the_stack_with_no_layer": -0.827}, "r2SCAN": {"vacuum_step_hafnia_less_silica_eV": -0.953, "slab_gap_eV": 4.217, "highest_filled_state_shares": {"O": 0.94, "Si": 0.05, "Hf": 0.0, "Y": 0.0, "Ba": 0.01}, "lowest_empty_state_shares": {"O": 0.55, "Si": 0.05, "Hf": 0.23, "Y": 0.04, "Ba": 0.14}, "threshold_shift_V": 0.186, "largest_force_left_eV_per_angstrom": 0.088, "dopants": {"Ba": {"effective_coordination_number": 5.46, "oxygen_bond_angstrom": 2.679, "share_of_its_oxygens_on_Si": 0.73, "share_of_its_oxygens_on_Hf": 0.45}, "Y": {"effective_coordination_number": 5.94, "oxygen_bond_angstrom": 2.282, "share_of_its_oxygens_on_Si": 0.23, "share_of_its_oxygens_on_Hf": 0.82}}, "Si_O_Si_bridges": 42, "oxygens_on_one_Si": 13, "O_O_bonds": 0}, "structure_from_the_learned_potentials": {"cell_angstrom": [10.5, 10.5, 30.0], "elements": "O Si Si O O Si Si O O Si O O O O O O Si Si O O O O O Si O O O O O Si O O Si Si Si O O O O O Si O Si O O Si O Si O O O O O O Si Si Si O Si O Si O O O O O Si Si Si O O O O O Hf O O O O O Hf O Hf O Hf O O O O Hf O O O O O Hf O Hf Hf O Hf O O Hf Hf O O O O Hf O O Hf O O Hf Hf O Hf Hf O Hf Hf O O O Hf O O O O Hf O Hf O O Hf Hf O O O O O O Y O Ba O O O O Y O O Ba Y O Ba Y O Ba O", "tags": "100010010110110111110011000011111010011100101100100110011100101100100111222212212121221211222221122221211212112212211212111111212112211222111111111111111111111111", "positions_angstrom": [[0.405, 4.741, 9.808], [0.858, 0.258, 6.84], [0.683, 7.931, 6.492], [0.767, 7.976, 8.123], [2.506, 2.387, 14.099], [5.648, 7.048, 6.747], [1.409, 3.101, 6.905], [4.503, 5.325, 12.46], [6.904, 7.275, 5.695], [3.22, 1.091, 13.533], [0.249, 8.768, 12.914], [8.52, 2.298, 8.368], [4.533, 1.391, 12.484], [5.912, 9.739, 12.111], [2.857, 6.079, 8.212], [2.229, 10.476, 12.778], [3.6, 5.375, 11.112], [6.03, 0.925, 11.923], [10.302, 7.198, 10.694], [2.24, 6.302, 11.013], [10.346, 3.455, 6.647], [1.143, 9.414, 5.958], [8.42, 1.563, 16.629], [9.954, 8.501, 11.526], [4.306, 6.373, 6.091], [8.108, 4.556, 7.146], [7.948, 8.412, 7.779], [8.141, 2.042, 5.895], [8.385, 8.813, 11.761], [7.573, 2.573, 9.757], [9.209, 5.307, 11.842], [4.381, 6.459, 10.102], [5.982, 5.952, 12.86], [8.178, 8.204, 6.159], [6.818, 8.622, 11.322], [1.36, 10.481, 8.363], [1.685, 6.778, 5.964], [0.958, 2.428, 11.019], [6.558, 9.079, 9.796], [1.02, 10.317, 15.073], [8.206, 0.493, 6.448], [6.148, 6.028, 7.895], [8.427, 4.009, 12.399], [6.993, 0.261, 7.543], [9.16, 3.336, 13.634], [1.506, 9.401, 13.807], [1.627, 2.932, 8.492], [8.802, 3.104, 6.971], [10.412, 9.634, 10.408], [5.395, 8.51, 7.476], [6.852, 3.969, 9.397], [8.471, 2.974, 11.073], [2.359, 8.532, 9.769], [9.749, 0.4, 6.962], [2.838, 5.842, 6.618], [1.511, 3.493, 10.017], [9.764, 5.702, 10.379], [5.932, 6.635, 14.31], [6.639, 9.308, 8.212], [1.596, 1.596, 6.272], [7.397, 2.686, 17.502], [2.412, 4.269, 6.332], [6.935, 4.606, 12.807], [6.51, 1.434, 10.364], [9.667, 7.594, 5.969], [8.064, 9.692, 5.454], [2.88, 6.995, 9.62], [0.899, 9.18, 9.214], [7.376, 5.182, 8.464], [8.522, 5.928, 9.34], [7.196, 4.009, 16.58], [3.045, 3.976, 10.514], [4.654, 6.551, 22.735], [4.324, 8.3, 24.546], [3.176, 10.051, 24.12], [7.133, 4.801, 24.5], [6.227, 6.343, 18.698], [9.578, 8.304, 24.543], [7.176, 10.054, 22.54], [3.867, 0.226, 14.812], [0.512, 1.301, 23.014], [0.903, 6.374, 18.872], [5.769, 4.8, 23.022], [0.823, 4.75, 20.842], [3.179, 3.05, 24.118], [1.881, 4.806, 24.496], [3.565, 6.264, 18.674], [7.182, 6.545, 22.538], [8.617, 4.746, 20.589], [7.488, 10.204, 16.999], [4.652, 3.051, 22.727], [4.65, 10.053, 22.736], [9.903, 6.554, 22.73], [1.88, 1.301, 24.486], [9.577, 4.806, 24.546], [2.129, 10.039, 20.396], [6.065, 8.258, 20.822], [8.432, 6.551, 24.123], [5.767, 1.303, 23.025], [9.575, 1.297, 24.542], [8.43, 3.052, 24.128], [8.577, 1.344, 20.793], [1.926, 3.055, 22.534], [2.21, 3.055, 20.403], [4.802, 4.794, 19.314], [7.182, 3.051, 22.542], [6.265, 3.243, 18.902], [9.902, 3.055, 22.738], [0.795, 1.378, 20.946], [10.028, 1.35, 19.366], [9.896, 10.051, 22.725], [7.136, 8.3, 24.492], [10.102, 4.813, 19.059], [1.926, 10.048, 22.533], [1.931, 6.55, 22.534], [7.485, 3.088, 20.531], [7.471, 6.608, 20.4], [4.321, 1.305, 24.546], [7.425, 9.982, 20.42], [3.179, 6.55, 24.121], [0.846, 8.309, 20.84], [4.818, 1.359, 19.0], [2.183, 6.58, 20.383], [4.135, 8.346, 16.537], [0.774, 2.997, 18.868], [3.279, 8.387, 20.236], [0.517, 4.805, 23.019], [3.703, 3.108, 18.804], [1.883, 8.303, 24.49], [5.998, 1.28, 20.727], [8.756, 10.341, 18.785], [8.43, 10.05, 24.122], [7.133, 1.305, 24.501], [2.605, 9.699, 16.465], [8.802, 6.412, 18.808], [4.323, 4.797, 24.541], [0.516, 8.304, 23.015], [5.765, 8.302, 23.022], [8.652, 2.922, 18.685], [8.567, 8.333, 20.475], [6.057, 4.827, 20.922], [1.315, 8.442, 17.157], [3.298, 1.242, 20.489], [9.968, 5.001, 16.954], [10.08, 8.385, 18.677], [0.831, 10.365, 18.895], [5.905, 2.528, 14.719], [8.391, 8.357, 16.983], [3.347, 4.791, 20.73], [6.12, 1.554, 17.281], [3.528, 10.456, 18.178], [4.802, 8.194, 18.716], [6.415, 7.132, 11.786], [6.222, 9.941, 18.698], [2.07, 6.286, 16.445], [5.023, 8.726, 14.54], [2.529, 8.324, 14.446], [0.121, 2.736, 15.592], [7.986, 6.124, 16.861], [7.153, 1.43, 12.91], [10.031, 1.184, 12.349], [6.566, 9.852, 15.348]]}, "structure_after_r2SCAN": {"cell_angstrom": [10.5, 10.5, 30.0], "elements": "O Si Si O O Si Si O O Si O O O O O O Si Si O O O O O Si O O O O O Si O O Si Si Si O O O O O Si O Si O O Si O Si O O O O O O Si Si Si O Si O Si O O O O O Si Si Si O O O O O Hf O O O O O Hf O Hf O Hf O O O O Hf O O O O O Hf O Hf Hf O Hf O O Hf Hf O O O O Hf O O Hf O O Hf Hf O Hf Hf O Hf Hf O O O Hf O O O O Hf O Hf O O Hf Hf O O O O O O Y O Ba O O O O Y O O Ba Y O Ba Y O Ba O", "tags": "100010010110110111110011000011111010011100101100100110011100101100100111222212212121221211222221122221211212112212211212111111212112211222111111111111111111111111", "positions_angstrom": [[0.424, 4.773, 9.737], [0.858, 0.258, 6.84], [0.683, 7.931, 6.492], [0.767, 7.976, 8.123], [2.951, 2.496, 14.027], [5.648, 7.048, 6.747], [1.409, 3.101, 6.905], [4.573, 5.17, 12.333], [6.904, 7.275, 5.695], [3.42, 1.128, 13.361], [0.348, 8.871, 12.797], [8.52, 2.298, 8.368], [4.636, 1.465, 12.26], [6.046, 9.827, 12.088], [2.857, 6.079, 8.212], [2.319, 10.65, 12.597], [3.63, 5.322, 11.028], [6.154, 0.999, 11.886], [10.378, 7.253, 10.594], [2.269, 6.256, 11.004], [10.346, 3.455, 6.647], [1.143, 9.414, 5.958], [9.032, 1.372, 16.02], [10.005, 8.526, 11.467], [4.306, 6.373, 6.091], [8.108, 4.556, 7.146], [7.948, 8.412, 7.779], [8.141, 2.042, 5.895], [8.428, 8.741, 11.738], [7.636, 2.61, 9.746], [9.291, 5.426, 11.8], [4.398, 6.467, 10.076], [5.97, 5.894, 12.821], [8.178, 8.204, 6.159], [6.86, 8.645, 11.316], [1.36, 10.481, 8.363], [1.685, 6.778, 5.964], [0.922, 2.511, 11.078], [6.563, 9.046, 9.791], [1.328, 10.298, 14.907], [8.206, 0.493, 6.448], [6.148, 6.028, 7.895], [8.556, 4.089, 12.332], [6.993, 0.261, 7.543], [9.358, 3.42, 13.502], [1.73, 9.44, 13.57], [1.627, 2.932, 8.492], [8.802, 3.104, 6.971], [10.373, 9.683, 10.347], [5.395, 8.51, 7.476], [6.852, 3.969, 9.397], [8.551, 3.066, 11.015], [2.354, 8.527, 9.786], [9.749, 0.4, 6.962], [2.838, 5.842, 6.618], [1.494, 3.499, 10.01], [9.81, 5.757, 10.311], [5.759, 6.407, 14.313], [6.639, 9.308, 8.212], [1.596, 1.596, 6.272], [8.03, 2.514, 16.868], [2.412, 4.269, 6.332], [7.05, 4.67, 12.718], [6.669, 1.413, 10.339], [9.667, 7.594, 5.969], [8.064, 9.692, 5.454], [2.88, 6.992, 9.622], [0.899, 9.18, 9.214], [7.376, 5.182, 8.464], [8.52, 5.951, 9.327], [7.791, 3.888, 16.038], [3.058, 3.943, 10.432], [5.379, 6.43, 22.117], [5.049, 8.179, 23.928], [3.9, 9.93, 23.502], [7.857, 4.68, 23.882], [6.924, 6.215, 18.086], [10.302, 8.182, 23.925], [7.9, 9.933, 21.922], [4.094, 0.205, 14.576], [1.236, 1.18, 22.396], [1.615, 6.236, 18.311], [6.493, 4.679, 22.404], [1.539, 4.608, 20.251], [3.903, 2.929, 23.5], [2.605, 4.685, 23.878], [4.275, 6.153, 18.098], [7.906, 6.424, 21.92], [9.332, 4.595, 19.996], [8.132, 10.015, 16.412], [5.376, 2.93, 22.109], [5.375, 9.932, 22.118], [10.627, 6.433, 22.112], [2.604, 1.18, 23.868], [10.301, 4.685, 23.928], [2.907, 9.952, 19.758], [6.771, 8.134, 20.209], [9.156, 6.43, 23.505], [6.491, 1.182, 22.407], [10.299, 1.176, 23.924], [9.154, 2.931, 23.51], [9.318, 1.224, 20.164], [2.651, 2.934, 21.916], [2.913, 2.949, 19.785], [5.506, 4.668, 18.709], [7.906, 2.93, 21.924], [6.955, 3.079, 18.335], [10.627, 2.934, 22.12], [1.5, 1.189, 20.276], [10.729, 1.219, 18.704], [10.62, 9.93, 22.107], [7.86, 8.18, 23.874], [10.809, 4.714, 18.497], [2.651, 9.927, 21.915], [2.655, 6.429, 21.916], [8.214, 2.952, 19.921], [8.139, 6.485, 19.815], [5.045, 1.184, 23.928], [8.168, 9.85, 19.833], [3.903, 6.429, 23.503], [1.561, 8.268, 20.17], [5.538, 1.225, 18.498], [2.918, 6.466, 19.782], [4.394, 8.348, 16.16], [1.459, 2.894, 18.238], [4.008, 8.236, 19.721], [1.242, 4.684, 22.401], [4.401, 2.976, 18.167], [2.608, 8.182, 23.872], [6.734, 1.151, 20.166], [9.512, 10.168, 18.197], [9.154, 9.929, 23.504], [7.857, 1.184, 23.883], [2.866, 9.712, 16.295], [9.494, 6.304, 18.277], [5.047, 4.676, 23.923], [1.24, 8.183, 22.397], [6.489, 8.181, 22.404], [9.335, 2.753, 18.028], [9.265, 8.195, 19.948], [6.767, 4.716, 20.305], [1.738, 8.2, 16.565], [4.03, 1.207, 19.998], [10.608, 4.95, 16.426], [10.725, 8.197, 18.142], [1.684, 10.338, 18.068], [5.774, 2.863, 14.581], [9.041, 8.202, 16.428], [4.066, 4.657, 20.125], [6.71, 1.434, 16.675], [4.23, 10.238, 17.934], [5.464, 8.108, 18.132], [6.317, 7.244, 11.92], [6.943, 9.845, 18.138], [2.798, 6.204, 15.803], [5.21, 8.7, 14.195], [2.819, 8.312, 13.889], [0.639, 2.803, 15.229], [8.61, 6.004, 16.353], [7.191, 1.564, 12.928], [9.906, 1.162, 12.345], [6.984, 9.439, 14.996]]}, "run_times": ["melt and quench of 2 cells with the learned potential PET-MAD, 64 runs (162 atoms): 2,029 to 4,530 s each on 4 vCPUs (AMD EPYC, Intel Xeon).", "r²SCAN relaxation, 128 runs (162 atoms): 105 to 1,453 s each on 16 vCPUs (AMD EPYC, Intel Xeon).", "HSE06 single point, 4 runs (162 atoms): 361 to 460 s each on 16 vCPUs (AMD EPYC)."]}